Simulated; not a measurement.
{"series": "A molecule breaks one of a surface atom's bonds (the etchant: H₂O; the surface: Si₀.₅Ge₀.₅(100)-(2×1), with one H on each dimer atom; the site: 5; the bond: to *SiH (a dimer bond); the atom's end groups: (OH); the atom's bonds to the solid: 3)", "what_changes": "the proton's relay", "about": "These values are gathered from the members' own records, and the series may have further members that aren't given here. A pair of members is compared in the methods that have both. The methods disagree on it if two put it in opposite orders, each by more than any stated margin, and it's otherwise too close to tell if one is within that margin. Signs are counted likewise. A percentage is null where the mean size is within the margin. Agreement between methods doesn't show that they're right.", "quantities": [{"quantity": "the adsorption energy, in eV", "methods_and_checks": ["Plane-wave PAW DFT on slabs in VASP 6.6.1, with no zero-point terms. A learned potential proposed the structures, r²SCAN+rVV10 converged them, and any other method is a single point on those. Where 17 saddles from the same search were set against experiments, mostly for small molecules on silicon and metals, r²SCAN+rVV10's energy from the gas was off by 0.38 eV on average (70% of their mean size), and too low in 16. Against seven measured activation energies of eliminations from silanes, halodisilanes and germanes in the gas, r²SCAN+rVV10 with zero-point terms was off by 0.18 eV on average (8%), and missed our mark on the changes between like reactions (0.28 eV off, or about 100% of their mean size). On those molecules ωB97M-V (7%) and CCSD(T) (5%) met our marks. The highest step of one atom's removal didn't predict the measured activation energies of eight whole etches of Si and SiO₂, and missed our mark. Three of those, all by halogens or their atoms, had a stage for which no path to a stable product was found, and the other five were off by 0.8 eV on average (about 80%). These checks, and any counts of repeated searches, are from calculations in our DFT code, another code. The quickest 26 of 28 steps that were searched afresh in both codes had the same sort of outcome, though in one a search found only a part of the path. Their r²SCAN+rVV10 barriers and other energies differed by a mean 0.018 eV (under 2%), and by at most 0.05 eV but for two reaction energies (0.13 and 0.28 eV), whose searches probably found different products. The other 2 weren't compared. RPBE has no dispersion term, so can put a state that dispersion binds, as it does a large adsorbed molecule, far too high. The methods' agreement is therefore also counted without it. A value “on a cluster” is a hybrid's on the slab, corrected to the named method on a cluster that is cut from it, and so isn't independent of that hybrid's."], "members": [{"member": "H₂O", "note": "Its own record lists a doubt.", "r²SCAN+rVV10": -1.03, "HSE06-D3(BJ)": -0.91, "rev-vdW-DF2": -0.91, "RPBE": -0.1, "ωB97M-V on a cluster": -0.92}, {"member": "none", "note": "Its own record lists a doubt.", "r²SCAN+rVV10": -0.5, "HSE06-D3(BJ)": -0.46, "rev-vdW-DF2": -0.46, "RPBE": -0.03, "ωB97M-V on a cluster": -0.46}], "agreement": {"margin": 0.03, "all methods but RPBE and ωB97M-V on a cluster": {"on_each_member's_sign": {"agree": 2, "disagree": 0}, "on_each_pair's_order": {"agree": 1, "disagree": 0}}, "all methods": {"on_each_member's_sign": {"agree": 1, "disagree": 0, "too_close_to_tell": 1}, "on_each_pair's_order": {"agree": 1, "disagree": 0}}, "HSE06-D3(BJ) against r²SCAN+rVV10": {"on_each_member's_sign": {"agree": 2, "disagree": 0}, "on_each_pair's_order": {"agree": 1, "disagree": 0}, "mean_difference": 0.08, "mean_absolute_difference_as_percent_of_the_mean_size": 10.5, "mean_absolute_difference_in_changes_between_members_as_percent_of_their_mean_size": 15.1}, "rev-vdW-DF2 against r²SCAN+rVV10": {"on_each_member's_sign": {"agree": 2, "disagree": 0}, "on_each_pair's_order": {"agree": 1, "disagree": 0}, "mean_difference": 0.08, "mean_absolute_difference_as_percent_of_the_mean_size": 10.5, "mean_absolute_difference_in_changes_between_members_as_percent_of_their_mean_size": 15.1}, "RPBE against r²SCAN+rVV10": {"on_each_member's_sign": {"agree": 1, "disagree": 0, "too_close_to_tell": 1}, "on_each_pair's_order": {"agree": 1, "disagree": 0}, "mean_difference": 0.7, "mean_absolute_difference_as_percent_of_the_mean_size": 91.5, "mean_absolute_difference_in_changes_between_members_as_percent_of_their_mean_size": 86.8}, "ωB97M-V on a cluster against r²SCAN+rVV10": {"on_each_member's_sign": {"agree": 2, "disagree": 0}, "on_each_pair's_order": {"agree": 1, "disagree": 0}, "mean_difference": 0.075, "mean_absolute_difference_as_percent_of_the_mean_size": 9.8, "mean_absolute_difference_in_changes_between_members_as_percent_of_their_mean_size": 13.2}}}, {"quantity": "the reaction energy, in eV", "methods_and_checks": ["Plane-wave PAW DFT on slabs in VASP 6.6.1, with no zero-point terms. A learned potential proposed the structures, r²SCAN+rVV10 converged them, and any other method is a single point on those. Where 17 saddles from the same search were set against experiments, mostly for small molecules on silicon and metals, r²SCAN+rVV10's energy from the gas was off by 0.38 eV on average (70% of their mean size), and too low in 16. Against seven measured activation energies of eliminations from silanes, halodisilanes and germanes in the gas, r²SCAN+rVV10 with zero-point terms was off by 0.18 eV on average (8%), and missed our mark on the changes between like reactions (0.28 eV off, or about 100% of their mean size). On those molecules ωB97M-V (7%) and CCSD(T) (5%) met our marks. The highest step of one atom's removal didn't predict the measured activation energies of eight whole etches of Si and SiO₂, and missed our mark. Three of those, all by halogens or their atoms, had a stage for which no path to a stable product was found, and the other five were off by 0.8 eV on average (about 80%). These checks, and any counts of repeated searches, are from calculations in our DFT code, another code. The quickest 26 of 28 steps that were searched afresh in both codes had the same sort of outcome, though in one a search found only a part of the path. Their r²SCAN+rVV10 barriers and other energies differed by a mean 0.018 eV (under 2%), and by at most 0.05 eV but for two reaction energies (0.13 and 0.28 eV), whose searches probably found different products. The other 2 weren't compared. RPBE has no dispersion term, so can put a state that dispersion binds, as it does a large adsorbed molecule, far too high. The methods' agreement is therefore also counted without it. A value “on a cluster” is a hybrid's on the slab, corrected to the named method on a cluster that is cut from it, and so isn't independent of that hybrid's. A relay comes back unchanged, so it can't change this energy. Any differences here only show which forms of the surface and the product each case's search found."], "members": [{"member": "H₂O", "note": "Its own record lists a doubt.", "r²SCAN+rVV10": -0.4, "HSE06-D3(BJ)": -0.26, "rev-vdW-DF2": -0.31, "RPBE": 0.23, "ωB97M-V on a cluster": -0.42}, {"member": "none", "note": "Its own record lists a doubt.", "r²SCAN+rVV10": -0.4, "HSE06-D3(BJ)": -0.26, "rev-vdW-DF2": -0.31, "RPBE": 0.23, "ωB97M-V on a cluster": -0.41}], "agreement": {"margin": 0.03, "all methods but RPBE and ωB97M-V on a cluster": {"on_each_member's_sign": {"agree": 2, "disagree": 0}, "on_each_pair's_order": {"agree": 0, "disagree": 0, "too_close_to_tell": 1}}, "all methods": {"on_each_member's_sign": {"agree": 0, "disagree": 2}, "on_each_pair's_order": {"agree": 0, "disagree": 0, "too_close_to_tell": 1}}, "HSE06-D3(BJ) against r²SCAN+rVV10": {"on_each_member's_sign": {"agree": 2, "disagree": 0}, "on_each_pair's_order": {"agree": 0, "disagree": 0, "too_close_to_tell": 1}, "mean_difference": 0.14, "mean_absolute_difference_as_percent_of_the_mean_size": 35.0, "mean_absolute_difference_in_changes_between_members_as_percent_of_their_mean_size": null}, "rev-vdW-DF2 against r²SCAN+rVV10": {"on_each_member's_sign": {"agree": 2, "disagree": 0}, "on_each_pair's_order": {"agree": 0, "disagree": 0, "too_close_to_tell": 1}, "mean_difference": 0.09, "mean_absolute_difference_as_percent_of_the_mean_size": 22.5, "mean_absolute_difference_in_changes_between_members_as_percent_of_their_mean_size": null}, "RPBE against r²SCAN+rVV10": {"on_each_member's_sign": {"agree": 0, "disagree": 2}, "on_each_pair's_order": {"agree": 0, "disagree": 0, "too_close_to_tell": 1}, "mean_difference": 0.63, "mean_absolute_difference_as_percent_of_the_mean_size": 157.5, "mean_absolute_difference_in_changes_between_members_as_percent_of_their_mean_size": null}, "ωB97M-V on a cluster against r²SCAN+rVV10": {"on_each_member's_sign": {"agree": 2, "disagree": 0}, "on_each_pair's_order": {"agree": 0, "disagree": 0, "too_close_to_tell": 1}, "mean_difference": -0.015, "mean_absolute_difference_as_percent_of_the_mean_size": 3.7, "mean_absolute_difference_in_changes_between_members_as_percent_of_their_mean_size": null}}}]}